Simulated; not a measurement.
{"formula": "Rb2Zn5As4", "space_group": "Cmcm", "property": "band gap", "method": {"name": "HSE06, without phonons or spin–orbit coupling, but for the values that name the coupling", "program": "dft", "known_error": "In our tests on 150 semiconductors to which it gave 1 to 4 eV, HSE06 missed the measured gap by 0.3 eV on average, and was up to about 1 eV too narrow in ionic ones."}, "notes": ["HSE06's band edges were sought on its k-mesh, at points where the ground state's bands lie at or near their edges, and where its own levels pointed to a narrower gap. So a place that symmetry doesn't fix is usually taken from those bands, and is only rough.", "In our tests on 16 gaps under 4 eV, HSE06 with the coupling was 0.2 eV narrower than measured on average, and it can be 1 eV narrower in an ionic crystal.", "Coordinates of k are in the reciprocal axes of the conventional cell."], "values": {"band_gap_eV": 1.0, "gap_type": "indirect", "valence_top_at": "near k = (0, 0, 0.17)", "conduction_bottom_at": "near k = (1, 0.28, 0)", "least_direct_gap_eV": 1.34, "least_direct_gap_at": "Γ", "band_gap_with_spin_orbit_eV": 0.93}, "structure": {"cell": {"a": 11.647, "b": 7.105, "c": 11.745}, "sites": [["Rb", "8e", 0.2174, 0, 0], ["Zn", "4c", 0, 0.0111, 0.25], ["Zn", "8f", 0, 0.344, 0.6082], ["Zn", "8g", 0.1442, 0.3845, 0.25], ["As", "8f", 0, 0.2819, 0.0999], ["As", "8g", 0.1559, 0.7583, 0.25]], "relaxed_in": "r²SCAN", "starting_structure": "a measured one from the Crystallography Open Database"}, "ground_state": {"method": "r²SCAN", "program": "dft", "energy_above_hull_meV_per_atom": 4, "band_gap_eV": 0.56, "magnetic_order": "none"}, "notes_on_the_results": {"notes": ["The gap with spin–orbit coupling is HSE06's, less the 0.07 eV that the coupling takes from the gap in r²SCAN on this structure."]}, "run_times": {"this_property": ["HSE06 single point with band energies (22 atoms, 32 k-points, bands at 5 k-points): 65 s on 32 vCPUs (AMD EPYC).", "r²SCAN+SOC single point with band energies (22 atoms, 32 k-points, with a search for the band edges over many further k-points): 48 s on 16 vCPUs (AMD EPYC).", "Together these used 47 vCPU-minutes.", "Of these, the runs added for a study of the band edges with spin–orbit coupling (methods run: r²SCAN+SOC) used 13 vCPU-minutes.", "A calculation may also rest on runs that weren't added for it."]}}